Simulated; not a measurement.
{"formula": "YbMo2Al4", "space_group": "I4/mmm", "property": "surface energy and work function", "of": {"face": "(1 0 1)", "termination": "2 Al, with Mo at 0.23 Å beneath it as cut"}, "method": {"name": "r²SCAN on a slab", "program": "dft", "known_error": "In our r²SCAN tests on four faces of Fe and Ni, work functions were 0.25 to 1.0 eV too low, and Fe's mean surface energy matched measurement; other magnets' are untested."}, "notes": ["The slab was started in the crystal's magnetic order, and no other was tried at the face.", "Its f electrons can settle in other orbitals than the crystal's, which isn't checked directly. In our tests that moved a metal's surface energy by about 0.1 J/m², and made an oxide's far too high.", "The surface stress is rough: in our test on one face of a metal, it went from 0.8 to 1.9 N/m with the mesh and the thickness.", "The moments are sizes, for each element's outermost atoms, however deep those lie. Each is within a sphere whose radius is about 0.4 of its atom's shortest bond, so a change in that bond at the face changes the value by that alone.", "The cut breaks 13.9 Al–Al (2.62 to 2.85 Å), 13.9 Mo–Al (2.77 Å), 13.9 Yb–Al (3.24 Å) and 3.5 Mo–Mo (2.65 Å) bonds per nm², for the two new faces together.", "The slab is bare and stoichiometric. A learned potential (PET-OMat) chose its cut and starting positions, from which r²SCAN relaxed it. A reconstruction may have been missed, and no other thickness was tried.", "The values leave out spin–orbit coupling.", "The remaining notes are on the crystal's structure and ground state.", "r²SCAN binds trivalent Yb too weakly, by about 0.6 eV for each Yb atom beyond its usual error, and divalent YbCl₂ by 0.4, in our tests against measurement. It also puts Yb's filled 4f levels too high, which narrows the gap of a compound of divalent Yb or closes it."], "caution": "The crystal's structure or ground state is in some doubt; see the notes after the results.", "structure": {"cell": {"a": 6.71, "c": 5.309}, "sites": [["Yb", "2a", 0, 0, 0], ["Mo", "4d", 0, 0.5, 0.25], ["Al", "8h", 0.3051, 0.3051, 0]], "relaxed_in": "r²SCAN", "starting_structure": "a calculated one from the Materials Project", "slab": {"atoms": 42, "thickness_A": 12.5, "surface_cell": {"a": 5.44, "b": 10.87, "gamma": 76.2}}}, "values": {"surface_energy_J_per_m2": 1.9, "work_function_eV": 4.63, "tensile_surface_stress_averaged_over_directions_N_per_m": 1.9, "outer_atoms_move_out_from_slab_middle_A": {"Al": 0.02}, "moment_within_spheres_of_topmost_atoms_μB": {"Yb": 0.35}, "their_moment_within_spheres_in_the_crystal_μB": {"Yb": 0.32}}, "ground_state": {"method": "r²SCAN", "program": "dft", "energy_above_hull_meV_per_atom": 25, "magnetic_order": "antiferromagnetic", "kind_of_order_is_decided_in_this_method": false}, "notes_on_the_results": {"notes": ["Another cut of this face gives 1.81 J/m².", "The remaining notes are on the crystal's structure and ground state.", "The magnetic order is undecided, since the lowest states are too close to rank with confidence. DFT often gives a metal weak moments that the real one lacks, so this one's may not be real."]}, "run_times": {"this_property": ["The learned potential PET-OMat, first guess at the structure, which DFT may not use (14 atoms): 10 s on 4 vCPUs (AMD EPYC).", "The learned potential PET-OMat, screening and relaxations of candidate slabs, 3 runs (at most 96 atoms): from 29 s (1 face) to 3.5 min (12 faces) on 16 vCPUs, summing to 5.3 min.", "r²SCAN relaxation in a fixed cell, 5 runs (spin-polarised, cell with vacuum): from 57 s (28 atoms, 49 k-points, 5 steps) to 8.9 min (42 atoms, 28 k-points, 8 steps) on 16 vCPUs (AMD EPYC), summing to 22 min.", "r²SCAN single point, 7 runs (spin-polarised): from 53 s (14 atoms, 847 k-points) to 8.4 min (42 atoms, 50 k-points, cell with vacuum) on 16 vCPUs (AMD EPYC), summing to 17 min.", "Together these used 12 vCPU-hours.", "These runs were for 4 cuts of its faces together."]}}